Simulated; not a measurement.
{"material": "amorphous Ge₄₄Te₅₆ oxide", "family": "optical oxide films and glasses", "design": {"base": "Te", "second": "Ge", "second_percent": 44, "third": null, "third_percent": 0, "fourth": null, "fourth_percent": 0}, "nominal_atomic_percent": {"Ge": 14.67, "O": 66.67, "Te": 18.67}, "method": "One cell of this glass, which learned potentials quenched from the melt and DFT then relaxed. One cell's values scatter about the glass's. Springs kept the hot anions from pairing. So fast a quench leaves more disorder than a real glass has, and the composition may really crystallise or unmix. VASP then calculated the cells in r²SCAN+rVV10 at one k-point, without spin. A cell counts as relaxed if no force is over 0.15 eV/Å. A learned potential proposes how the ions follow a strain or a field, and directions in which it slides are pinned. That can leave one cell's modulus a fifth too high. The moduli are Voigt's averages, an upper bound. Neighbours are counted within 1.32 times the cation's usual distance to its three nearest anions, and their means are over the cations. The mean bond length averages each kind of bond's median. The formation energy is from the elements' crystals and molecules, whose runs had their own cutoff and k-meshes, with no correction. The electrons' responses are plain r²SCAN's. The spectrum is of independent electrons on a finer mesh, with the empty bands raised by HSE06's shift. Tauc's line is fitted where α is 30,000 to 200,000 per cm, and no gap is given where it ends well below the cells' lowest transitions. The index is at 633 nm, from ε∞ in a finite field, with that spectrum's dispersion.", "check_against_measurements": {"summary": "Against measurements on dense films and bulk glasses of oxides and oxynitrides, this method's mean error, and its root-mean-square error in a change, were: density 1% low and 5% (45 cases); Young's modulus 18% low and 21% (29 cases); index 1% high and 3% (34 cases); dielectric constant κ 3% low and 37% (76 cases); Tauc gap 13% low and 23% (31 cases, and 1 with no value). Over amorphous materials of all sorts, they were 1% high and 2% for 50 bond lengths, and 1% high and 13% for 53 coordination numbers. No formation energy or thermal conductivity was compared.", "properties": {"density": {"bar": "met", "least_change_taken_as_resolved": "12%"}, "Young's modulus": {"bar": "missed, with an error in a change of 21% (23% among films), against a bar of 11% and 64% for predicting no change", "least_change_taken_as_resolved": "26%"}, "refractive index": {"bar": "missed, with an error in a change of 4.1% among films, against a bar of 3.5% and 19% for predicting no change", "least_change_taken_as_resolved": "7%"}, "dielectric constant κ": {"bar": "missed, with an error in a change of 37% (45% among films), against a bar of 15% and 90% for predicting no change", "least_change_taken_as_resolved": "57%"}, "Tauc gap": {"bar": "missed, with an error in a change of 23%, against a bar of 9% and 39% for predicting no change", "least_change_taken_as_resolved": "26%"}, "mean bond length": {"bar": "missed, with an error in a change of 2.7% among films, against a bar of 2% and 22% for predicting no change", "least_change_taken_as_resolved": "4%"}, "mean coordination number": {"bar": "missed, with an error in a change of 13% (15% among films), against a bar of 10% and 69% for predicting no change", "least_change_taken_as_resolved": "17%"}}}, "atoms_in_the_cell": {"Ge": 15, "O": 68, "Te": 19}, "density_g_per_cm3": 5.027, "youngs_modulus_gpa": 45.336, "mean_coordination": 4.118, "mean_bond_length_angstrom": 1.862, "formation_energy_ev_per_atom": -1.365, "static_dielectric_constant": 17.78, "refractive_index": 2.002, "tauc_gap_ev": 3.934, "bulk_modulus_gpa": 32.45, "shear_modulus_gpa": 17.889, "electronic_dielectric_constant": 3.824, "hse06_gap_between_levels_at_gamma_ev": 4.232, "failures": [], "structure_from_the_learned_potential": {"cubic_cell_side_angstrom": 11.389, "positions_angstrom": {"Ge": [[5.686, 4.007, 10.614], [7.622, 2.027, 8.594], [6.996, 6.412, 0.222], [0.871, 1.777, 8.653], [0.203, 9.997, 8.794], [3.366, 1.942, 0.332], [3.523, 5.885, 7.892], [6.632, 6.012, 8.16], [9.162, 9.641, 6.966], [1.998, 6.846, 5.211], [1.893, 3.998, 9.922], [7.538, 3.187, 1.736], [10.967, 5.252, 5.951], [6.739, 11.367, 6.39], [7.295, 8.658, 9.518]], "O": [[11.195, 3.171, 2.264], [2.862, 11.127, 8.23], [10.198, 9.34, 1.408], [8.488, 11.177, 6.449], [8.834, 4.237, 1.094], [3.29, 0.305, 11.15], [10.574, 7.4, 3.172], [7.929, 6.7, 1.748], [1.461, 5.55, 10.835], [6.631, 5.545, 10.004], [3.455, 3.907, 3.898], [5.572, 11.375, 2.176], [0.248, 0.316, 9.29], [3.03, 1.927, 2.066], [10.115, 0.425, 2.303], [3.535, 5.261, 1.645], [2.437, 9.13, 10.767], [6.236, 9.864, 10.165], [4.069, 4.888, 10.451], [8.971, 8.482, 5.679], [10.658, 6.55, 9.241], [10.402, 6.152, 0.54], [9.189, 2.738, 8.359], [7.853, 0.606, 9.591], [5.022, 7.934, 4.432], [6.316, 7.707, 8.411], [3.653, 1.593, 6.429], [6.799, 1.679, 7.093], [8.316, 5.327, 8.017], [0.268, 3.198, 9.575], [10.84, 4.54, 7.538], [0.75, 1.907, 6.907], [4.93, 2.49, 11.221], [10.818, 9.434, 10.264], [2.534, 2.26, 9.055], [5.98, 3.05, 2.71], [2.266, 4.735, 8.344], [10.854, 9.942, 7.217], [0.44, 6.769, 5.998], [3.161, 5.956, 6.158], [3.827, 8.405, 7.035], [6.223, 0.373, 4.743], [6.905, 6.147, 6.275], [6.41, 4.612, 0.774], [7.441, 5.072, 3.794], [6.464, 9.395, 5.989], [0.924, 11.084, 0.985], [9.439, 5.433, 5.182], [7.454, 9.487, 3.36], [5.359, 7.103, 0.5], [2.333, 8.511, 4.836], [8.607, 9.263, 8.562], [2.869, 10.87, 3.469], [8.527, 2.614, 3.241], [7.644, 1.869, 0.629], [5.676, 3.974, 5.273], [5.098, 5.148, 7.927], [1.913, 1.836, 4.471], [5.306, 10.969, 7.37], [7.979, 7.635, 10.754], [8.144, 10.65, 0.617], [1.439, 8.513, 1.805], [0.55, 4.043, 5.084], [1.569, 8.941, 8.401], [2.164, 3.18, 0.083], [1.877, 6.145, 3.593], [6.497, 3.138, 9.317], [3.377, 7.116, 9.174]], "Te": [[7.223, 8.142, 4.766], [2.079, 2.988, 5.992], [3.656, 1.121, 3.697], [2.091, 4.477, 2.682], [10.297, 10.986, 0.434], [4.082, 9.282, 5.353], [10.361, 2.002, 3.379], [4.235, 1.057, 8.139], [3.428, 9.197, 8.867], [9.501, 5.697, 2.198], [2.594, 10.161, 0.963], [7.182, 11.37, 3.093], [0.167, 7.128, 10.747], [6.732, 0.208, 11.143], [9.733, 4.523, 9.073], [0.004, 9.036, 2.925], [5.407, 4.692, 3.56], [3.588, 6.467, 0.075], [7.693, 4.502, 5.625]]}}, "structure_relaxed_by_dft": {"cubic_cell_side_angstrom": 11.498, "positions_angstrom": {"Ge": [[5.73, 4.038, 10.677], [7.658, 2.051, 8.663], [7.062, 6.436, 0.2], [0.915, 1.794, 8.73], [0.185, 10.099, 8.889], [3.411, 1.973, 0.346], [3.543, 5.949, 7.983], [6.699, 6.063, 8.241], [9.22, 9.701, 7.079], [1.997, 6.89, 5.275], [1.903, 4.018, 10.022], [7.586, 3.206, 1.701], [11.065, 5.277, 6.048], [6.787, 11.47, 6.447], [7.364, 8.724, 9.624]], "O": [[11.233, 3.333, 2.374], [2.918, 11.233, 8.348], [10.299, 9.498, 1.431], [8.532, 11.24, 6.572], [8.916, 4.266, 1.132], [3.321, 0.316, 11.315], [10.675, 7.487, 3.14], [8.003, 6.711, 1.731], [1.467, 5.595, 10.927], [6.653, 5.592, 10.077], [3.553, 4.002, 3.899], [5.766, 0.023, 2.17], [0.244, 0.331, 9.325], [3.128, 2.02, 2.101], [10.311, 0.518, 2.266], [3.56, 5.388, 1.65], [2.518, 9.234, 10.889], [6.331, 9.951, 10.29], [4.11, 4.949, 10.569], [8.983, 8.558, 5.774], [10.75, 6.561, 9.383], [10.543, 6.126, 0.587], [9.235, 2.768, 8.438], [7.865, 0.611, 9.647], [5.056, 7.936, 4.572], [6.407, 7.773, 8.483], [3.648, 1.591, 6.504], [6.86, 1.677, 7.146], [8.398, 5.372, 8.131], [0.286, 3.21, 9.647], [10.921, 4.58, 7.645], [0.802, 1.942, 6.974], [4.962, 2.522, 11.278], [10.932, 9.591, 10.396], [2.579, 2.276, 9.148], [6.041, 3.123, 2.709], [2.308, 4.77, 8.451], [10.925, 9.993, 7.315], [0.423, 6.808, 6.043], [3.152, 6.01, 6.25], [3.835, 8.516, 7.117], [6.332, 0.371, 4.771], [6.989, 6.165, 6.354], [6.486, 4.631, 0.728], [7.537, 5.109, 3.857], [6.476, 9.481, 6.044], [0.945, 11.175, 0.94], [9.539, 5.418, 5.251], [7.408, 9.526, 3.419], [5.422, 7.145, 0.482], [2.373, 8.556, 4.894], [8.711, 9.317, 8.693], [2.907, 11.069, 3.483], [8.556, 2.565, 3.194], [7.681, 1.93, 0.535], [5.761, 4.015, 5.279], [5.133, 5.234, 7.992], [1.971, 1.95, 4.51], [5.314, 11.094, 7.387], [8.044, 7.661, 10.843], [8.278, 10.802, 0.572], [1.422, 8.609, 1.798], [0.59, 4.078, 5.217], [1.581, 9.06, 8.511], [2.2, 3.216, 0.088], [1.897, 6.177, 3.651], [6.526, 3.195, 9.34], [3.392, 7.199, 9.255]], "Te": [[7.247, 8.216, 4.851], [2.107, 3.041, 6.078], [3.679, 1.197, 3.75], [2.18, 4.555, 2.702], [10.438, 11.101, 0.399], [4.114, 9.319, 5.422], [10.414, 2.058, 3.377], [4.269, 1.054, 8.191], [3.435, 9.288, 8.962], [9.569, 5.726, 2.207], [2.61, 10.272, 0.964], [7.308, 11.425, 3.158], [0.158, 7.103, 10.881], [6.829, 0.203, 11.248], [9.796, 4.531, 9.155], [11.491, 9.116, 2.917], [5.509, 4.75, 3.578], [3.659, 6.54, 0.049], [7.764, 4.54, 5.677]]}}, "run_times": ["melt and quench on the learned potential PET-MAD-S 1.6 (with VASP's single points, to correct its pressure), 6 runs (102 atoms): 8,088 to 11,923 s each on 4 vCPUs (AMD EPYC).", "r²SCAN+rVV10 relaxation in VASP, 6 runs (102 atoms): 721 to 1,870 s each on 16 vCPUs (AMD EPYC, Intel Xeon).", "r²SCAN response to a field in VASP, 4 runs (102 atoms): 2,164 to 2,765 s each on 16 vCPUs (AMD EPYC).", "r²SCAN+rVV10 force constants in VASP, 4 runs (102 atoms): 874 to 1,802 s each on 16 vCPUs (AMD EPYC, Intel Xeon).", "r²SCAN+rVV10 elastic constants in VASP, 6 runs (102 atoms): 2,130 to 4,126 s each on 16 vCPUs (AMD EPYC).", "HSE06 levels in VASP, 4 runs (102 atoms): 260 to 365 s each on 16 vCPUs (AMD EPYC, Intel Xeon).", "r²SCAN optical spectrum in VASP, 4 runs (102 atoms): 451 to 1,703 s each on 16 vCPUs (AMD EPYC, Intel Xeon).", "r²SCAN response to a field in VASP (again, by damped steps, as the Born charges had missed their sum rule) (102 atoms): 5,111 s on 16 vCPUs (AMD EPYC)."]}